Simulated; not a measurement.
{"formula": "SrIn1.75Y0.25O4", "space_group": "Pnma", "property": "random alloy", "of": {"alloy": "Sr(In1-xYx)2O4", "x": 0.125}, "method": {"name": "r²SCAN on a special quasirandom cell of 112 atoms, at 0 K and without the entropy of mixing; the gap is HSE06's without spin–orbit coupling, self-consistent on one k-point, plus what a dense mesh adds in the end members, and with degenerate band edges averaged", "program": "The DFT code, and icet 4.0 for the arrangement", "known_error": "In our tests on 31 oxides and halides of Zn, Cd, Ga, In, Ge, Sn or Sb, HSE06's gap was nearly always narrower than the measured one, by 0.55 eV on average."}, "notes": ["In our tests two codes' mixing energies differed by up to 1.3 meV per atom, which here would be 0.04 eV in the interaction parameter.", "The cell holds only 4 Y atoms, so it is a rough stand-in for a random alloy, above all for the bowing.", "The distances are means over each shared site's 6 nearest atoms.", "Y is spread evenly over 2 kinds of site, though real atoms may prefer one.", "Coordinates of k are in the reciprocal axes of the conventional cell."], "structure": {"cell": {"a": 9.892, "b": 3.29, "c": 11.581}, "sites": [["Sr", "4c", 0.2448, 0.25, 0.1521], [{"In": 0.875, "Y": 0.125}, "4c", 0.0706, 0.25, 0.3886], [{"In": 0.875, "Y": 0.125}, "4c", 0.0806, 0.25, 0.8933], ["O", "4c", 0.0803, 0.25, 0.5747], ["O", "4c", 0.2923, 0.25, 0.8325], ["O", "4c", 0.3786, 0.25, 0.5213], ["O", "4c", 0.4786, 0.25, 0.2826]], "relaxed_in": "r²SCAN", "starting_structure": "one between the relaxed SrIn2O4 and SrY2O4, both begun in the structure of SrIn2O4, which is a measured one from the Crystallography Open Database"}, "values": {"band_gap_eV": 3.69, "band_gap_with_spin_orbit_eV": 3.69, "gap_type": "indirect", "valence_top_at": "near k = (0, 0.19, 0.41)", "conduction_bottom_at": "Γ", "least_direct_gap_eV": 3.85, "end_members_gaps_in_this_structure_eV": {"SrIn2O4": 3.46, "SrY2O4": 5.31}, "mixing_energy_meV_per_atom": 7.4, "interaction_parameter_eV_per_shared_site": 0.238, "formation_energy_eV_per_atom": -2.408, "density_g_per_cm3": 6.6, "volume_Å3_per_atom": 13.46, "volume_above_vegards_law_percent": 0.1, "mean_nearest_neighbour_distances_Å": {"In–O": 2.21, "Y–O": 2.27}}, "ground_state": {"method": "r²SCAN", "program": "dft", "energy_above_hull_meV_per_atom": 7}, "notes_on_the_results": {"notes": ["The bowing is of the gap from near k = (0, 0.19, 0.41) to Γ, which is 3.46 eV in SrIn2O4 and 5.46 in SrY2O4.", "The structure is the supercell's average, in SrIn2O4's symmetry, and the atoms lie up to 0.10 Å from its sites. A learned potential took the relaxation's first steps, and DFT finished it.", "The formation energy is relative to fcc Sr (ferromagnetic in r²SCAN, unlike the real metal; the moments lower that metal by about 8 meV per Sr atom), tetragonal In, hcp Y (ferromagnetic in r²SCAN, unlike the real metal; the moments lower that metal by about 40 meV per Y atom) and O₂ molecules."]}, "run_times": {"this_property": ["r²SCAN single point (28 atoms, 24 k-points, spin-polarised): 6 s on 16 vCPUs (AMD EPYC).", "r²SCAN single point (28 atoms, 108 k-points): 46 s on 4 vCPUs (Intel Xeon Platinum 8259CL).", "r²SCAN relaxation (28 atoms, 24 k-points, 4 steps): 37 s on 4 vCPUs (Intel Xeon Platinum 8175M).", "r²SCAN single point with band energies (28 atoms, 24 k-points, bands at 71 k-points): 15 s on 16 vCPUs (Intel Xeon).", "r²SCAN single point with band energies, 2 runs (28 atoms, 24 k-points): 19 s (bands at 37 k-points) and 28 s (bands at 10 k-points) on 4 vCPUs.", "The learned potential PET-MAD, first guess at the structure, which DFT may not use (28 atoms): 13 s on 4 vCPUs (AMD EPYC).", "r²SCAN single point, 4 runs (28 atoms): from 15 s (32 k-points) to 29 s (20 k-points, spin-polarised) on 4 vCPUs (AMD EPYC), summing to 88 s.", "r²SCAN single point (28 atoms, 96 k-points): 11 s on 16 vCPUs (AMD EPYC).", "r²SCAN relaxation, 4 runs: from 7 s (28 atoms, 12 k-points, 6 steps) to 65 s (112 atoms, 2×2×2 k-mesh, 4 steps) on 16 vCPUs (AMD EPYC), summing to 89 s.", "r²SCAN single point with band energies, 2 runs: 15 s (28 atoms, 24 k-points, bands at 66 k-points) and 33 s (112 atoms, 1 k-point, bands at 7 k-points) on 16 vCPUs (AMD EPYC).", "r²SCAN single point with band energies, 3 runs (28 atoms): from 13 s (4 k-points, bands at 5 k-points) to 14 s (24 k-points, bands at 4 k-points) on 4 vCPUs (AMD EPYC), summing to 40 s.", "The learned potential PET-MAD, relaxations of the shaken end members, with the choice of their supercell (112 atoms): 59 s on 4 vCPUs (AMD EPYC).", "HSE06 single point with band energies, 4 runs (28 atoms, bands at 5 k-points): from 23 s (24 k-points) to 49 s (4 k-points) on 16 vCPUs (AMD EPYC), summing to 2.4 min.", "icet and the learned potential PET-MAD, search for a special quasirandom structure, and its relaxation to start DFT from (112 atoms): 61 s on 4 vCPUs (AMD EPYC).", "r²SCAN+SOC single point with band energies, 2 runs (28 atoms, 4 k-points, bands at 5 k-points): 11 to 12 s each on 16 vCPUs (AMD EPYC).", "HSE06 single point with unfolded bands (112 atoms, 1 k-point, bands at 5 k-points): 38 min on 16 vCPUs (AMD EPYC).", "Together these used 12 vCPU-hours.", "Its runs, timed or not, include those on its pure end members."]}}